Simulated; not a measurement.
{"formula": "Ti3Sb", "space_group": "Pm-3n", "property": "phonon-limited electrical resistivity", "method": {"name": "An attempt at harmonic phonons and their coupling to the electrons by linear response in r²SCAN, without spin–orbit coupling, and then at the Boltzmann equation, whose result our own script scales to the converged plasma energy", "program": "dft", "known_error": "In our tests it gave 0.35 to 1.6 times the measured resistivities of 37 compounds, and typically 0.85 times."}, "notes": ["The remaining notes are on the crystal's structure and ground state.", "r²SCAN can give a metal moments that are too large, or that the real one lacks, and can choose the wrong order."], "caution": "Some of these results are doubtful; see the notes after them.", "values": {"resistivity_300K_microohm_cm": null}, "structure": {"cell": {"a": 5.227}, "sites": [["Ti", "6c", 0.25, 0, 0.5], ["Sb", "2a", 0, 0, 0]], "relaxed_in": "r²SCAN", "starting_structure": "a measured one from the Crystallography Open Database"}, "ground_state": {"method": "r²SCAN", "program": "dft", "energy_above_hull_meV_per_atom": 0, "magnetic_order": "ferromagnetic"}, "notes_on_the_results": {"notes": ["No value is given. The ground state has moments, which a run in PBEsol didn't keep, and this calculation is of the crystal without them.", "The run for the linear response has 3.0 times as many states at the Fermi level as the ground state's, so its coupling could be that of another state. Relaxed again, its volume is 1.5% smaller. The run's numbers follow all the same. They may be far off.", "The DFT code relaxed the crystal again in r²SCAN, where its volume is 1.5% smaller. Linear response gave its harmonic phonons and their coupling to the electrons, on a mesh that stands for a supercell 16 Å wide. The electrons' smearing of 0.4 eV, with which the phonons were calculated, can hide a weak charge-density wave. For the sums over the Fermi surface, the phonons and their coupling were interpolated onto a much denser mesh.", "By the Boltzmann equation, phonons give a perfect crystal 130 μΩ cm at 300 K.", "Carriers, in r²SCAN: a plasma energy of 3.80 eV, 1.88 states per eV per atom at the Fermi level, and a root mean square speed of 0.23 × 10⁶ m/s. The density of states is averaged over much less than 0.1 eV, and a mean over that range differs from it.", "Scattering: λ = 1.77, and λ_tr = 1.74 with each collision counted by how much it turns the current. Half of λ_tr comes from phonons under 18.5 meV. The lifetime, by Drude's formula, is 2.61 fs.", "In μΩ cm, the resistivity is 1207 λ_tr over the square of the plasma energy in eV, times 0.96 for how fully 300 K excites the phonons, and times 0.93 for the rest: the current favours the states that scatter least, and the bands change within kT of the Fermi level. With only the temperature and the phonons' excitation changed, as in Ziman's formula, it rises by 0.360% per K at 300 K, and falls to 21.2 μΩ cm at 77 K, where that formula errs high. Half of the resistivity at 77 K comes from phonons under 10.9 meV.", "The mean free path, weighted by the current, is 0.712 nm. That is so short that a real crystal's resistivity would begin to saturate, below this value. A square wire 8 nm wide along an edge of the cubic cell would have 137 μΩ cm, if its walls scatter every electron diffusely. Wires in other directions may differ: in our two tests on cubic metals, they gave up to 7% more in NiAl, and about twice as much in ReO₃.", "By Drude's formula, the resistivity is scaled from the plasma energy on the Fermi surface's mesh to the converged one. The mean free path isn't scaled, and its change with the mesh isn't given. With an eighth of the points on the mesh for the Fermi surface, the resistivity comes out 1% higher, and the wire's differs by 1%. The full mesh's density of states is within 3% of the converged one. The phonons' own mesh wasn't refined. The phonons were calculated directly at none of the wavevectors that would double the primitive cell, so an instability there could be missed.", "Its λ is over 1.3, and one so large is often overstated. In our test, three compounds with one got about two to four times the λ that measurements give. The resistivity rises with λ. Spin fluctuations are left out, and if they are strong here they would add to the resistivity.", "The remaining notes are on the crystal's structure and ground state.", "Learned potentials relaxed some other structures of this formula and put them higher, and DFT didn't calculate them, so one may still be lower."]}, "run_times": {"this_property": ["r²SCAN single point, 2 runs (8 atoms): 4 s (54 k-points) and 16 s (686 k-points) on 4 vCPUs (Intel Xeon).", "r²SCAN relaxation (8 atoms, 256 k-points, 4 steps): 9 s on 4 vCPUs (Intel Xeon).", "r²SCAN DFPT electron–phonon coupling with its ground state, Boltzmann resistivity and Eliashberg equations (8 atoms, 6×6×6 k-mesh, 3×3×3 q-mesh, 16×16×16 fine k- and q-mesh): 7.0 min on 60 vCPUs (Intel Xeon).", "Together these used 7.1 vCPU-hours."]}}